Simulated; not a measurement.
{"formula": "BaTe", "space_group": "P6_3/mmc", "property": "point defect", "of": {"defect": "Ni on Ba's site"}, "method": {"name": "r²SCAN+rVV10 supercell at one k-point, searched from several starting structures in PBEsol, corrected for its size, and set against HSE06's band edges", "program": "VASP 6.6.1, with our DFT code for the band edges and the permittivity, and pydefect 0.10.1 for the correction", "known_error": "Twenty-nine levels of Ti to Cu, nearly all in tetrahedral semiconductors, were 0.2 eV from measured ones on average, but both in gaps of over 3.5 eV were 0.8 too high; formation energies were 0.5 eV off for Schottky and Frenkel pairs, nearly all in halides, and a like calculation of neutral oxygen vacancies was 0.8 eV off."}, "notes": ["Charges from +4 to −2 were calculated, in a supercell of 48 atoms whose images lie 9.6 Å apart. There, at one mean-value k-point, away from Γ, VASP relaxed 41 defect structures with PBEsol, and then, with r²SCAN+rVV10, the best at each charge that the defect held. A relaxation stops, often at its first step in the second functional, once it is predicted to gain under 4 meV more in the first or 8 meV in the second, and that gain is counted. One that runs out of steps may have up to 50 meV left. The size correction (after Kumagai and Oba) uses a static permittivity of 9.3 to 13.2 by axis.", "An electron that might trap itself beside it wasn't sought. Only the nearest neighbours are listed, so longer bonds may be left out.", "The remaining notes are on the crystal's structure and ground state.", "The gap in r²SCAN+rVV10 is typically 20 to 30% too narrow, by our tests."], "caution": "Some of these results are doubtful; see the notes after them.", "structure": {"cell": {"a": 4.803, "c": 8.586}, "sites": [["Ba", "2c", "1/3", "2/3", 0.25], ["Te", "2a", 0, 0, 0]], "relaxed_in": "r²SCAN+rVV10", "starting_structure": "a calculated one from the Alexandria database"}, "values": {"stable_charges": null, "transition_levels": null, "formation_energy_with_fermi_level_at_valence_band_top_eV": null, "formation_energy_with_fermi_level_in_mid_gap_eV": null}, "ground_state": {"method": "r²SCAN+rVV10", "program": "our DFT code", "energy_above_hull_meV_per_atom": 79, "magnetic_order": "none"}, "notes_on_the_results": {"notes": ["The band edges are HSE06's, by our DFT code, 2.0 eV apart. Aligned by the mean electrostatic potential, HSE06's valence-band top lies 0.24 eV below r²SCAN+rVV10's, and its conduction-band bottom 0.24 eV above r²SCAN+rVV10's, whose gap is 1.53 eV with the supercell's settings. These values leave out spin–orbit coupling, which narrows the ground state's gap by 0.09 eV. Unless it is said below, a deep level stays put while those edges move, so its depth changes by that edge's shift.", "The defect's levels aren't settled, since at a charge of −2 a run didn't finish or didn't settle.", "The study goes on without counting those runs of the defect, so none of the numbers below is settled. As the Fermi level rises through the gap, the defect's charge goes from +1 to 0, then −1. (+1/0) lies 0.37 eV above the valence-band top and 1.64 eV below the conduction-band bottom: its hole traps itself on a single Ni (one with 4 Te neighbours). That comes from the closed shell's own orbital, counted from the band edge, which avoids the self-interaction that spreads such a carrier. This level moves with that edge, so HSE06's shift is no part of its depth. (0/−1) lies 0.98 eV above the valence-band top and 1.03 eV below the conduction-band bottom.", "At a charge of 0, it has 4 Te at 2.64 Å, where Ba had 6 Te at 3.51 Å (of which 2 Te are now 4.88 Å away), and lies 1.3 Å off the site. At a charge of −1, with one unpaired electron and 95% of the atoms' spin on one Ni, it has 2 Te at 2.46 Å, where Ba had 6 Te at 3.51 Å (of which 4 Te are now 4.50 Å away), and lies 1.7 Å off the site. At a charge of +1 the defect has the trapped hole. 86% of its orbital is on one Ni. The Ni's 4 bonds to Te, of 2.64 Å, change by between −0.05 and +0.02 Å. Farther out, three Ba at 5.40 to 6.50 Å move most, by 0.11 to 0.14 Å.", "Formation energy, not settled: 2.39 eV with the Fermi level in mid-gap (2.05 eV at the valence-band top and 1.39 eV at the conduction-band bottom), under the conditions of growth that favour the defect most, with chemical potentials, counted from the elements at 0 K, of −0.01 eV for Ni and −3.66 eV for Ba, in equilibrium with solid NiTe (structure by analogy).", "At a charge of 0 the defect can capture an electron from the conduction-band bottom, which frees 1.03 eV. Its luminescence isn't settled, since its levels aren't, so these numbers are only for information. The atoms then move, by 21.0 amu^½ Å in mass-weighted distance, and give 0.61 eV to phonons, so the emission peaks at 0.42 eV. Of that relaxation, 0.07 eV is the correction for the cell's size, mostly for the ions' polarisation beyond it. The motion and its forces are only those within the cell. By the forces that set off that motion, the phonons' mean energy is 11 meV, and so the Huang–Rhys factor is 54. That makes the band 0.20 eV wide at half its height in the cold, and 0.42 eV at 300 K. The two states' parabolas cross 0.07 eV up, which is the classical barrier to capture without light. Any error in HSE06's gap passes into these energies.", "At a charge of +4 and −2 at least one starting structure didn't settle, or rearranged the whole cell, and is left out. Where Ni has a partly filled d or f shell, its levels are less sure, since r²SCAN misplaces such a shell.", "The remaining notes are on the crystal's structure and ground state.", "The crystal lies 79 meV per atom above another structure of this formula, a measured one (COD 9008602) in space group Fm-3m."]}, "run_times": {"this_property": ["Our DFT code, r²SCAN single point, 2 runs (4 atoms): 4 s (75 k-points) and 5 s (320 k-points) on 4 vCPUs (AMD EPYC).", "Our DFT code, r²SCAN single point with band energies, 3 runs (4 atoms): from 5 s (75 k-points, bands at 19 k-points) to 7 s (144 k-points, bands at 4 k-points) on 4 vCPUs, summing to 19 s.", "Our DFT code, HSE06 single point with band energies (4 atoms, 75 k-points, bands at 1 k-point): 20 s on 16 vCPUs (Intel Xeon).", "Our DFT code, r²SCAN DFPT Γ-point phonons, permittivity and Born charges with their ground state (4 atoms, 144 k-points, 405-point k-mesh for the density and further k-points of its own for the field's response): 99 s on 4 vCPUs (Intel Xeon).", "pydefect, finite-size charge corrections, 47 runs: 1 to 5 s each on 4 vCPUs, summing to 2.0 min.", "Its runs, timed or not, include those on the perfect crystal, and any on an element, but not those behind its hull of competing phases."]}}